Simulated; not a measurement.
{"formula": "Sc3SnC", "space_group": "Pm-3m", "property": "Bader charges", "method": {"name": "r²SCAN, with Bader's analysis of the density", "program": "our DFT code", "known_error": "In our tests on over 100 crystals, our DFT code's and VASP's mean charges of an element differed by 0.01 e in the median, and by about 0.3 e at most, in perchlorates, where our DFT code's match a calculation with all the electrons."}, "notes": ["A Bader charge is not an oxidation state: in a salt it's usually smaller, and in an alloy it also counts how the atoms share the space.", "Our own script averages the atoms' charges, and gives any maximum of the density on a bond between two like atoms of a non-metal or metalloid to those atoms.", "Electrons between the atoms, as in an electride, count as an atom's unless the density has a maximum there.", "The values leave out spin–orbit coupling."], "values": {"mean_charges_e": {"Sc": 1.53, "Sn": -2.2, "C": -2.38}, "mean_basin_volumes_Å3": {"Sc": 11.6, "Sn": 39.9, "C": 17.8}}, "structure": {"cell": {"a": 4.523}, "sites": [["Sc", "3c", 0, 0.5, 0.5], ["Sn", "1a", 0, 0, 0], ["C", "1b", 0.5, 0.5, 0.5]], "relaxed_in": "r²SCAN", "starting_structure": "a calculated one from the Materials Project"}, "ground_state": {"method": "r²SCAN", "program": "our DFT code", "energy_above_hull_meV_per_atom": 0, "magnetic_order": "none"}, "run_times": {"this_property": ["Our DFT code, r²SCAN single point with Bader charges (5 atoms, 11×11×11 k-mesh): 8 s on 4 vCPUs (Intel Xeon)."]}}